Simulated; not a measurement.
{"formula": "Ti2AlO", "space_group": "P6_3/mmc", "property": "a calculation that gave no result", "of": {"calculation": "a search for hops corrected by DFT", "settings": {"ion": "O", "by": "interstitial", "directions": 3}}, "method": {"name": "a search for hops corrected by DFT, for the crystal as relaxed in r²SCAN", "program": "UPET 0.3.1, and the DFT code"}, "structure": {"cell": {"a": 2.892, "c": 14.132}, "sites": [["Ti", "4f", "1/3", "2/3", 0.5937], ["Al", "2c", "1/3", "2/3", 0.25], ["O", "2a", 0, 0, 0]], "relaxed_in": "r²SCAN", "starting_structure": "a calculated one, made by putting other elements into a structure from the Materials Project or the Crystallography Open Database and relaxing it with the learned potential PET-OMat"}, "ground_state": {"method": "r²SCAN", "program": "dft", "energy_above_hull_meV_per_atom": 64, "magnetic_order": "none"}, "notes_on_the_results": {"notes": ["No barrier is given for interstitial O in all three directions, since DFT didn't settle the saddle in 10 steps from the learned potential's structure. The search ran in the learned potential PET-MAD, in a supercell of 72 atoms that repeats every 8.7 Å, with the crystal's lattice held. The interstitial is neutral, since the crystal is a metal. As the potential relaxes it in this supercell, without DFT, the interstitial can rest in several forms. Form A is at (0.33, 0.67, 0.14), with 1 Al at 1.77 Å and 3 Ti at 1.94 Å. Form B, which is 0.10 eV higher, is at (0.67, 0.33, 0.25), with 3 Al at 1.90 Å and 2 Ti at 2.07 Å. Form C, which is 0.29 eV higher, is at (0.00, 0.00, 0.17), with 3 Ti at 2.00 Å and 3 Al at 2.11 Å. In r²SCAN, form B is the lowest, and form A is 0.13 eV higher. Energies are counted from the interstitial's lowest form, and the potential's values, in the same supercell, are in brackets. Those values, all of the potential's other figures below and the lengths of the hops come from structures that the potential relaxed and DFT didn't. The potential's figures are counted from its own lowest form, which it puts 0.10 eV below the one that is lowest in r²SCAN. The interstitial's hops calculated in r²SCAN are one from form A to form C, in which 2 atoms move, but not in step, by 3.77 and 2.62 Å, with its saddle at 2.93 eV (2.91); one from form B to form C, in which 2 atoms move together, by 3.91 and 2.42 Å, at 3.18 eV (3.28); one from form A to form C, in which 2 atoms move together, by 3.77 and 2.63 Å, at 3.23 eV (3.28); one from form A to form A, in which 2 atoms move, but not in step, by 2.63 and 2.62 Å, at 3.43 eV (3.10). DFT's steps broke off before they had settled the saddle at 3.23 eV, so that energy is only the last step's, and is no result. The potential's own energies, on structures that it relaxed and DFT didn't, give 2.91 eV in this supercell. Taken as they stand, DFT's give a path in all three directions at 2.93 eV. That figure comes from a run that broke down, so it is no result. The path also needs 2 other kinds of hop, with lower saddles, which only the potential calculated. In the supercell the potential has 1.07 eV for the saddle that limits its own easiest path, and on the same structures, with no atom moved, a second potential, PET-OMat, has 1.02 eV."]}, "run_times": {"this_calculation": ["The learned potential PET-MAD, relaxations and nudged elastic bands for an interstitial's hops, then single points of the smaller cell in PET-OMat (73 atoms, at least 20 paths, minima and saddles relaxed again with 289 atoms): 46 min on 16 vCPUs (Intel Xeon).", "The learned potential PET-MAD, finite-difference Hessian to precondition DFT's steps, 6 runs (73 atoms): 50 to 55 s each on 4 vCPUs, summing to 5.3 min.", "r²SCAN single point, 35 runs (73 atoms, 75 k-points): 47 s to 5.0 min each on 16 vCPUs, summing to 74 min.", "Together these used 32 vCPU-hours."]}}